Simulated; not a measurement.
{"formula": "V13Al3", "space_group": "Amm2", "property": "relaxed structure and formation energy", "method": {"name": "r²SCAN", "program": "dft", "known_error": "On magnetic metals in our tests, it missed measured formation enthalpies by 0.08 eV per atom and volumes by 2% on average. Its competing phases and elements may have used any of our builds. Put on one zero, their energies agreed within 0.13 meV per atom in nine of ten, but about one magnetic run in fifty ended in another state."}, "notes": ["A learned potential took the relaxation's first steps, and DFT finished it. No distortion of lower symmetry was looked for, except any that an order of spins or orbitals brings, so the crystal may be unstable against one.", "The hull is built from a list of measured and predicted phases of these elements, in the same method. Most of those were relaxed by a learned potential and then loosely by DFT, which in a few left the potential's cell as it was.", "In our tests the cohesive energies of 22 transition metals missed by 0.4 eV per atom on average, and a compound carries its elements' errors in proportion.", "The states at the Fermi level are averaged over about 0.1 eV.", "A label such as V1 counts that element's sites, in the structure's order.", "The formation energy is relative to bcc V and fcc Al.", "r²SCAN can give a metal moments that are too large, or that the real one lacks, and can choose the wrong order.", "r²SCAN's large moments on V made several metals' volumes over 5% too large in our tests."], "values": {"formation_energy_eV_per_atom": -0.181, "energy_above_hull_meV_per_atom": 27, "cohesive_energy_eV_per_atom": 4.65, "band_gap_eV": 0.0, "states_at_fermi_level_per_eV_per_atom": 0.76, "unenhanced_sommerfeld_coefficient_mJ_per_K2_per_mol_of_atoms": 1.8, "density_g_per_cm3": 5.5, "volume_Å3_per_atom": 14.03, "magnetic_order": "antiferromagnetic", "kind_of_order_is_decided_in_this_method": true, "net_moment_μB_per_formula_unit": 0.0, "dimensions_of_bonding": 3, "is_polar": true, "nearest_neighbours_Å": {"V–V": 2.54, "V–Al": 2.63}, "neighbours": {"V1 and V2": "12 V (8 at 2.54 to 2.66 and 4 at 3.03 to 3.12 Å) and 2 Al at 2.97 to 2.99 Å", "V3": "10 V (8 at 2.62 to 2.69 and 2 at 3.14 Å) and 4 Al (2 at 2.96 and 2 at 3.02 Å)", "V4": "11 V (8 at 2.55 to 2.67 and 3 at 3.11 to 3.14 Å) and 3 Al (1 at 2.95 and 2 at 3.02 Å)", "V5": "12 V at 2.57 to 3.26 Å and 2 Al at 2.67 Å", "V6": "10 V at 2.55 to 3.19 Å and 4 Al (1 at 2.63, 1 at 2.67 and 2 at 2.68 Å)", "V7": "11 V at 2.54 to 3.19 Å and 3 Al (1 at 2.64, 1 at 2.66 and 1 at 2.69 Å)", "Al1": "12 V at 2.63 to 3.02 Å and 2 Al at 3.13 Å", "Al2": "13 V at 2.64 to 3.02 Å and 1 Al at 3.13 Å"}, "lowest_mixture_of_other_formulas": [{"formula": "V3Al", "space_group": "Fm-3m", "share_of_atoms": 0.75, "formation_energy_eV_per_atom": -0.278, "structure_is_from": "our own calculations"}, {"formula": "V", "share_of_atoms": 0.25}], "energy_above_that_mixture_meV_per_atom": 27}, "structure": {"cell": {"a": 8.526, "b": 6.047, "c": 8.707}, "sites": [["V", "2a", 0, 0, 0], ["V", "2a", 0, 0, 0.4831], ["V", "2b", 0.5, 0, 0.0088], ["V", "4c", 0.253, 0, 0.7405], ["V", "4d", 0, 0.2301, 0.7418], ["V", "4e", 0.5, 0.2642, 0.2569], ["V", "8f", 0.2428, 0.2572, 0.4908], ["Al", "2b", 0.5, 0, 0.5032], ["Al", "4c", 0.2477, 0, 0.2424]], "relaxed_in": "r²SCAN", "before_relaxation": {"source": "a guess, made by putting other elements into another crystal's structure, and relaxing or resizing it with learned potentials", "space_group": "Amm2", "cell": {"a": 8.472, "b": 5.937, "c": 8.704}, "sites": [["V", "2a", 0, 0, 0], ["V", "2a", 0, 0, 0.4856], ["V", "2b", 0.5, 0, 0.0183], ["V", "4c", 0.2548, 0, 0.7474], ["V", "4d", 0, 0.223, 0.7442], ["V", "4e", 0.5, 0.25, 0.2787], ["V", "8f", 0.2447, 0.2492, 0.491], ["Al", "2b", 0.5, 0, 0.5343], ["Al", "4c", 0.2415, 0, 0.2376]]}}, "notes_on_the_results": {"notes": ["An estimate puts this formula's other structure higher. It rests on a stored DFT result in the DFT code's r²SCAN."]}, "run_times": {"relaxation_and_ground_state": ["The learned potential PET-OMat, first guess at the structure, which DFT may not use (16 atoms): 9 s on 4 vCPUs (Intel Xeon).", "r²SCAN single point, 2 runs (16 atoms): 23 s (240 k-points, light settings) and 58 s (48 k-points, spin-polarised) on 4 vCPUs (AMD EPYC).", "r²SCAN single point, 27 runs: from 17 s to 2.1 min (both of those: 16 atoms, 240 k-points, spin-polarised, light settings) on 16 vCPUs, summing to 18 min.", "r²SCAN relaxation, 4 runs: from 27 s (16 atoms, 180 k-points, 6 steps) to 1.8 min (32 atoms, 90 k-points, spin-polarised, 7 steps) on 16 vCPUs (AMD EPYC), summing to 4.2 min.", "r²SCAN single point (16 atoms, 48 k-points, spin-polarised): 2.0 min on 4 vCPUs (AMD EPYC).", "r²SCAN single point with band energies (32 atoms, 200 k-points, bands at 116 k-points, spin-polarised): 3.4 min on 16 vCPUs (AMD EPYC).", "Together these used 7.2 vCPU-hours."]}}